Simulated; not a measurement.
{"formula": "Tl2UO2(TeO3)2", "space_group": "P2_1/c", "property": "relaxed structure and formation energy", "method": {"name": "r²SCAN+rVV10", "program": "dft", "known_error": "On compounds of Pa to Cm in our tests, with or without rVV10, it missed over 50 measured formation enthalpies by 0.07 to 0.08 eV per atom and 147 volumes by 2.2% on average. Its competing phases and elements may have used any of our builds. Put on one zero, their energies agreed within 0.13 meV per atom in nine of ten, but about one magnetic run in fifty ended in another state."}, "notes": ["The values with spin–orbit coupling rest on a further run, with no atom moved. All the others leave it out. With Pa to Cm we haven't tested the coupling's effect on the formation energy against measurement, and it can differ much between functionals and between programs.", "The hull is built from a list of measured and predicted phases of these elements, in the same method. Most of those were relaxed by a learned potential and then loosely by DFT, which in a few left the potential's cell as it was.", "In our tests the cohesive energies of Th to Cm missed by up to 1 eV per atom.", "Without spin–orbit coupling, which lowers free atoms of Tl, Pb, Bi and Po, the cohesive energy is too high.", "A label such as Tl1 counts that element's sites, in the structure's order.", "The formation energy is relative to hcp Tl, α-U, trigonal Te and O₂ molecules.", "Uranium has no stable isotope, so this crystal is radioactive.", "Where empty 5f levels set the gap, that in r²SCAN+rVV10 can be far narrower than a hybrid functional's, and we haven't tested it against measurement.", "With spin–orbit coupling a gap in r²SCAN+rVV10 is usually too narrow, so it needn't be nearer the real one than the gap without."], "caution": "Some of these results are doubtful; see the notes after them.", "structure": {"cell": {"a": 5.454, "b": 8.146, "c": 21.181, "beta": 102.82}, "sites": [["Tl", "4e", 0.0789, 0.1718, 0.3523], ["Tl", "4e", 0.2809, 0.6069, 0.5512], ["U", "4e", 0.1027, 0.6792, 0.357], ["Te", "4e", 0.3185, 0.0696, 0.5514], ["Te", "4e", 0.4869, 0.5778, 0.7353], ["O", "4e", 0.0702, 0.1712, 0.7023], ["O", "4e", 0.121, 0.2499, 0.0694], ["O", "4e", 0.1717, 0.5114, 0.6814], ["O", "4e", 0.2768, 0.5335, 0.4178], ["O", "4e", 0.3267, 0.6025, 0.2865], ["O", "4e", 0.3843, 0.62, 0.888], ["O", "4e", 0.3976, 0.156, 0.4772], ["O", "4e", 0.4617, 0.2315, 0.8247]], "relaxed_in": "r²SCAN+rVV10", "before_relaxation": {"source": "a measured one from the Crystallography Open Database", "space_group": "P2_1/c", "cell": {"a": 5.477, "b": 8.235, "c": 21.34, "beta": 102.53}, "sites": [["Tl", "4e", 0.0842, 0.1656, 0.3523], ["Tl", "4e", 0.2815, 0.6152, 0.5507], ["U", "4e", 0.1048, 0.6739, 0.3569], ["Te", "4e", 0.3183, 0.0805, 0.552], ["Te", "4e", 0.4806, 0.5803, 0.7326], ["O", "4e", 0.0608, 0.1802, 0.7015], ["O", "4e", 0.1192, 0.2449, 0.0703], ["O", "4e", 0.1692, 0.5164, 0.6803], ["O", "4e", 0.2703, 0.5318, 0.4171], ["O", "4e", 0.332, 0.5958, 0.2879], ["O", "4e", 0.3849, 0.6279, 0.889], ["O", "4e", 0.3907, 0.159, 0.4777], ["O", "4e", 0.4648, 0.2352, 0.8259]]}}, "values": {"formation_energy_eV_per_atom": -1.767, "energy_above_hull_meV_per_atom": 0, "cohesive_energy_eV_per_atom": 4.73, "band_gap_eV": 1.91, "gap_is_direct": true, "least_direct_gap_eV": 1.91, "density_g_per_cm3": 7.46, "volume_Å3_per_atom": 17.65, "magnetic_order": "none", "formation_energy_with_spin_orbit_eV_per_atom": -1.746, "band_gap_with_spin_orbit_eV": 1.74, "least_direct_gap_with_spin_orbit_eV": 1.76, "dimensions_of_bonding": 1, "is_polar": false, "nearest_neighbours_Å": {"Te–O": 1.85, "U–O": 1.85, "Tl–O": 2.42}, "neighbours": {"Tl1": "4 O (1 at 2.42 and 3 at 2.83 to 2.93 Å) [TlO₄, all to one side, with angles of 61 to 173°; 1 more O at 3.06 Å]", "Tl2": "6 O at 2.62 to 3.08 Å [1 more O at 3.19 Å]", "U": "6 O (2 at 1.85 and 4 at 2.18 to 2.26 Å, the nearest two 179° apart) [UO₆ octahedron, uneven bonds, angles 86 to 93°]", "Te1 and Te2": "3 O at 1.85 to 1.92 Å [TeO₃ trigonal pyramid]", "O1": "1 U at 1.85 Å", "O2 and O6": "1 Te at 1.88 to 1.91 Å, 1 U at 2.24 to 2.26 Å and 1 Tl at 2.90 to 3.08 Å", "O3": "1 Te at 1.92 Å, 1 U at 2.18 Å and 2 Tl at 2.93 and 3.05 Å", "O4": "1 U at 1.85 Å and 2 Tl at 2.62 and 2.88 Å", "O5": "1 Te at 1.90 Å and 1 U at 2.22 Å", "O7": "1 Te at 1.86 Å and 2 Tl at 2.76 and 2.83 Å", "O8": "1 Te at 1.85 Å and 2 Tl at 2.42 and 2.88 Å"}, "shortest_distances_of_other_pairs_Å": {"Tl–Tl": 3.61, "Tl–U": 3.92}, "lowest_mixture_of_other_formulas": [{"formula": "Tl2Te2O5", "space_group": "P2_1/c", "share_of_atoms": 0.433, "formation_energy_eV_per_atom": -1.075, "structure_is_from": "the Materials Project"}, {"formula": "Tl2U2O7", "space_group": "Imma", "share_of_atoms": 0.317, "formation_energy_eV_per_atom": -2.672, "structure_is_by_analogy": true}, {"formula": "UTe3O9", "space_group": "Pa-3", "share_of_atoms": 0.25, "formation_energy_eV_per_atom": -1.817}], "energy_above_that_mixture_meV_per_atom": 0}, "measured": ["Measured at 193 K: a = 5.477 Å, b = 8.235 Å, c = 21.340 Å and β = 102.53° (Almond and Albrecht-Schmitt, Inorganic Chemistry, 2002; COD 4318734). The relaxed volume is 2.3% smaller. In the measured cell, the relaxed fractional coordinates put every atom within 0.10 Å of its measured place.", "Measured: volume 18.07 Å³/atom (193 K, diffraction)."], "notes_on_the_results": {"notes": ["DFT reaches this structure both by itself and after a learned potential has taken the relaxation's first steps. No distortion of lower symmetry was looked for, except any that an order of spins or orbitals brings, so the crystal may be unstable against one.", "Through its 4 O, Tl1 shares an edge with 1 Tl, and corners with 1 Tl (Tl–O–Tl 74°), 2 U and 4 Te. Through its 6 O, Tl2 shares edges with 2 Tl, 1 U and 1 Te, and corners with 1 Tl (Tl–O–Tl 74°), 2 U and 2 Te. Through its 6 O, U shares an edge with 1 Tl, and corners with 4 Tl and 4 Te. Through its 3 O, Te1 shares corners with 4 Tl and 2 U. Through its 3 O, Te2 shares an edge with 1 Tl, and corners with 2 Tl and 2 U.", "The strongest bonds, judged by their lengths, form chains, and the shortest contact between those is Te–O at 2.56 Å.", "Another structure of this formula, a measured one (COD 1534526) in space group P-1, lies 2 meV per atom below the crystal, which counts as a tie, and has nearly the same volume.", "The relaxed crystal is itself among the listed phases, one from the Materials Project, and the Materials Project or the COD lists a sample in its space group.", "No moments survive from a start with parallel spins.", "The band gap is direct, at the zone-boundary point k = (0.5, 0, 0). Here k is in the reciprocal axes of the conventional cell.", "Its band edges weren't searched for again with spin–orbit coupling, so its gap with that may be too wide."]}, "run_times": {"relaxation_and_ground_state": ["The learned potential PET-OMat, first guess at the structure, which DFT may not use (52 atoms): 16 s on 4 vCPUs (AMD EPYC).", "r²SCAN+rVV10 single point, 3 runs (52 atoms): from 18 s (8 k-points) to 26 s (12 k-points, spin-polarised) on 16 vCPUs (Intel Xeon), summing to 66 s.", "r²SCAN+rVV10 relaxation, 4 runs (52 atoms): from 2.4 min (8 k-points, 4 steps) to 10 min (15 k-points, 16 steps) on 16 vCPUs (Intel Xeon), summing to 18 min.", "r²SCAN+rVV10 single point with band energies, 2 runs (52 atoms, 12 k-points): 23 s (bands at 7 k-points) and 2.5 min (bands at 61 k-points) on 16 vCPUs (Intel Xeon).", "r²SCAN+rVV10+SOC single point with band energies (52 atoms, 8 k-points, bands at 14 k-points): 51 s on 16 vCPUs (Intel Xeon).", "Together these used 6.2 vCPU-hours."]}}